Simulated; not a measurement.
{"formula": "P2O5", "space_group": "Pnma", "property": "one free layer's structure and bands, and the energy to peel it off the crystal", "method": {"name": "r²SCAN+rVV10, with HSE06 for the gap that is marked so", "program": "dft", "known_error": "In our tests its exfoliation energies lay within the wide scatter of measurements for three crystals and 35% under the one measurement for a fourth, the gaps of 11 monolayers were on average a fifth narrower than tunnelling spectra give on a substrate (which itself narrows them), and the ionisation energies of three dichalcogenides were within 0.15 eV of the usual values on a substrate, so that with the narrow gaps their affinities came out 0.4 to 0.6 eV too large, while wide-gap BN's ionisation energy was 1.5 eV too small. Those tests were all without HSE06."}, "notes": ["The layer's values leave out spin–orbit coupling.", "The shortest contact between the crystal's layers is O–O.", "The layer was relaxed with about 14 Å of vacuum between its images, keeping its symmetry, and wasn't tested for distortions or unstable vibrations. Its cell is converged to about 0.3% by its stress, with any steps made between relaxations in fixed cells.", "The space group and the ground state are the bulk crystal's, as are the sizes of the errors in the later notes, though their warnings about the method hold for the layer too.", "The remaining notes are on the crystal's structure and ground state.", "The gap in r²SCAN+rVV10 is typically 20 to 30% too narrow, by our tests."], "caution": "Some of these results are doubtful; see the notes after them.", "structure": {"free_layer": {"layer_group_in_its_standard_setting": "pm2_1n", "cell": {"a": 4.893, "b": 7.037, "gamma": 90.0}, "columns": ["element", "x", "y", "height_Å"], "atoms": [["P", 0.0, 0.0306, -1.44], ["P", 0.5, 0.1833, -0.188], ["P", 0.0, 0.6833, 0.188], ["P", 0.5, 0.5306, 1.44], ["O", 0.0, 0.9341, -2.706], ["O", 0.2496, 0.1699, -1.184], ["O", 0.7504, 0.1699, -1.184], ["O", 0.0, 0.5526, -0.926], ["O", 0.0, 0.9037, -0.117], ["O", 0.5, 0.4037, 0.117], ["O", 0.5, 0.0527, 0.926], ["O", 0.2504, 0.6699, 1.184], ["O", 0.7496, 0.6699, 1.184], ["O", 0.5, 0.4341, 2.706]], "relaxed_in": "r²SCAN+rVV10"}, "bulk_crystal": {"cell": {"a": 9.1, "b": 4.899, "c": 7.108}, "sites": [["P", "4c", 0.0943, 0.25, 0.1581], ["P", "4c", 0.2619, 0.25, 0.7972], ["O", "4c", 0.1425, 0.25, 0.6635], ["O", "4c", 0.2257, 0.25, 0.0146], ["O", "4c", 0.4443, 0.25, 0.4133], ["O", "8d", 0.1299, 0.0017, 0.2905]], "relaxed_in": "r²SCAN+rVV10", "starting_structure": "a measured one from the Crystallography Open Database"}}, "values": {"exfoliation_energy_meV_per_Å2": 44.9, "exfoliation_energy_meV_per_atom": 112, "layer_band_gap_eV": 6.32, "layer_gap_is_direct": true, "layer_valence_top_at": "Γ", "layer_conduction_bottom_at": "Γ", "layer_band_gap_hse06_eV": 7.51, "layer_ionisation_energy_eV": 9.8, "layer_electron_affinity_eV": 3.49, "layer_magnetic_order": "none", "layer_thickness_between_outermost_nuclei_Å": 5.41, "layer_strain_when_freed_percent": {"least": -1.0, "greatest": -0.1}, "layer_spacing_in_the_crystal_Å": 4.55, "shortest_contact_between_layers_Å": 2.79}, "ground_state": {"method": "r²SCAN+rVV10", "program": "dft", "energy_above_hull_meV_per_atom": 0, "magnetic_order": "none"}, "notes_on_the_results": {"notes": ["Where the edges lie is less sure than the gap, since other valleys may come close.", "In HSE06, by the DFT code, at the same positions and without spin–orbit coupling, the layer's gap is 7.51 eV, direct or nearly so. The crystal's gap in HSE06 is 7.44 eV."]}, "run_times": {"this_property": ["r²SCAN+rVV10 single point, 3 runs: from 13 s (14 atoms, 20 k-points, cell with vacuum) to 23 s (28 atoms, 60 k-points) on 4 vCPUs (AMD EPYC), summing to 54 s.", "r²SCAN+rVV10 single point, 8 runs (28 atoms, 60 k-points): 5 to 8 s each on 16 vCPUs, summing to 51 s.", "r²SCAN+rVV10 relaxation in a fixed cell, 4 runs (14 atoms, 20 k-points, cell with vacuum): from 12 s (6 steps) to 13 s (9 steps) on 16 vCPUs (AMD EPYC), summing to 49 s.", "r²SCAN+rVV10 single point with band energies (14 atoms, 20 k-points, bands at 39 k-points, cell with vacuum): 27 s on 16 vCPUs (Intel Xeon).", "r²SCAN+rVV10 single point with band energies (14 atoms, 20 k-points, bands at 4 k-points, cell with vacuum): 21 s on 4 vCPUs (AMD EPYC).", "HSE06 single point with band energies (14 atoms, 12 k-points, bands at 1 k-point, cell with vacuum): 14 s on 32 vCPUs (AMD EPYC).", "HSE06 single point with band energies (28 atoms, 16 k-points, bands at 2 k-points): 33 s on 16 vCPUs (Intel Xeon).", "Together these used 55 vCPU-minutes."]}}